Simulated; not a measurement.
{"formula": "Ag3SbSe2S2", "space_group": "C2", "property": "quasiparticle band gap", "method": {"name": "G₀W₀ from r²SCAN with the DFT code's correction for the incomplete basis, without phonons or spin–orbit coupling, but for the values that name the coupling", "program": "The DFT code, with the basis correction from", "known_error": "In our tests on 29 compounds of Ag, G₀W₀ from r²SCAN with the basis correction and the self-energy's diagonal alone missed 16 measured band gaps by 0.2 eV on average (by 7% in the median) and by 0.4 at worst, and was too wide in 4 and too narrow in 12. It lay from 0.27 eV below to 0.70 eV above the 13 measured optical gaps, which excitons can lower, and differed from them by 9% in the median. Spin–orbit coupling was included in those tests."}, "notes": ["For the gap with spin–orbit coupling, each band edge is moved as the coupling moves it in r²SCAN."], "caution": "The crystal's structure or ground state is in some doubt; see the notes after the results.", "structure": {"cell": {"a": 12.639, "b": 5.698, "c": 6.149, "beta": 118.61}, "sites": [["Ag", "2a", 0, 0, 0], ["Ag", "4c", 0.2191, 0.3434, 0.2694], ["Sb", "2b", 0, 0.4438, 0.5], ["Se", "4c", 0.1435, 0.169, 0.8354], ["S", "4c", 0.1099, 0.6717, 0.3511]], "relaxed_in": "r²SCAN+rVV10", "starting_structure": "a calculated one from the Open Quantum Materials Database"}, "values": {"band_gap_eV": 1.14, "gap_type": "direct", "valence_top_at": "Γ", "conduction_bottom_at": "Γ", "least_direct_gap_eV": 1.14, "numerical_error_eV": 0.25, "quasiparticle_weight_at_valence_top": 0.73, "quasiparticle_weight_at_conduction_bottom": 0.75, "gap_between_the_same_states_in_r²SCAN_eV": 0.56, "gap_between_the_same_states_with_bare_exchange_eV": 5.9, "band_gap_with_spin_orbit_eV": 1.14, "least_direct_gap_with_spin_orbit_eV": 1.14}, "ground_state": {"method": "r²SCAN+rVV10", "program": "dft", "energy_above_hull_meV_per_atom": 42, "band_gap_eV": 0.54, "band_gap_with_spin_orbit_eV": 0.54, "magnetic_order": "none"}, "notes_on_the_results": {"notes": ["G₀W₀ starts from r²SCAN without rVV10, whose gap on this structure is 0.56 eV.", "On 80 k-points, with the screening and the empty bands cut off at 100 eV, G₀W₀'s gap is an unconverged 0.94 eV between the final edge states. Extrapolating the mesh, from 30 and 80 points, changes that by +0.03 eV. The DFT code's own correction for the incomplete basis, taken from two further runs on that finer mesh, one without it and one with it and with the program's own choice of bands and screening cutoff, changes it by +0.16 eV. The numerical error is about ±0.25 eV, mostly from the basis. The basis's share of that error isn't measured for this crystal, but is taken as 40% of the correction, and at least 0.25 eV.", "The compact d levels of Ag converge very slowly with the basis in GW, so where they form a band edge, the gap rests on the DFT code's correction for that basis, and may be off by a few tenths of an eV.", "Spin–orbit coupling changes r²SCAN's gap by under 0.02 eV.", "As is usual, this G₀W₀ takes only the self-energy's diagonal, and linearises the quasiparticle equation. The weights Z are from the runs without the basis correction.", "The DFT code gives the quasiparticle levels and their correction for the basis, and our own scripts extrapolate them in k-points and interpolate them onto a denser mesh of k-points.", "The remaining notes are on the crystal's structure and ground state.", "The crystal's relaxation moved far from the starting structure."]}, "run_times": {"this_property": ["G₀W₀@r²SCAN quasiparticle energies with their ground state (8 atoms, 30 k-points, 499 bands, 100 eV screening cutoff): 18 s on 16 vCPUs (AMD EPYC).", "G₀W₀@r²SCAN quasiparticle energies with their ground state (8 atoms, 80 k-points, 499 bands, 100 eV screening cutoff): 39 s on 60 vCPUs (Intel Xeon).", "r²SCAN+rVV10 single point with band energies, 2 runs (8 atoms, 120 k-points): 14 s (bands at 2 k-points) and 15 s (bands at 17 k-points) on 4 vCPUs (AMD EPYC).", "G₀W₀@r²SCAN quasiparticle energies without the basis correction, with their ground state (8 atoms, 80 k-points, 499 bands, 100 eV screening cutoff): 12 min on 4 vCPUs (Intel Xeon).", "G₀W₀@r²SCAN quasiparticle energies with the basis correction, with their ground state (8 atoms, 80 k-points, 317 bands, 100 eV screening cutoff): 13 min on 4 vCPUs (Intel Xeon).", "r²SCAN single point, 2 runs (8 atoms): 22 s (200 k-points) and 46 s (48 k-points) on 4 vCPUs.", "r²SCAN single point with band energies (8 atoms, 120 k-points, bands at 172 k-points): 19 s on 16 vCPUs (AMD EPYC).", "r²SCAN single point with band energies (8 atoms, 120 k-points, bands at 5 k-points): 25 s on 4 vCPUs (AMD EPYC).", "r²SCAN+SOC single point with band energies (8 atoms, 75 k-points, with a search for the band edges over many further k-points): 21 s on 16 vCPUs (AMD EPYC).", "r²SCAN single point with band energies (8 atoms, 120 k-points, bands at 2 k-points): 11 s on 4 vCPUs (AMD EPYC).", "Together these used 2.7 vCPU-hours."]}}